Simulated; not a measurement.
{"formula": "PtAuF6", "space_group": "C2/c", "property": "magnetic ground state among collinear orders", "method": {"name": "r²SCAN", "program": "dft", "known_error": "On insulators without a U in our tests, it told rightly whether a magnet has a net moment or is an antiferromagnet in 124 of 135, missed measured ordered moments by 0.4 μB on average, and gave an order to 9 of 22 that really have none. Its competing phases and elements may have used any of our builds. Put on one zero, their energies agreed within 0.13 meV per atom in nine of ten, but about one magnetic run in fifty ended in another state."}, "notes": ["The moments are spins alone, and a site's is that within a sphere whose radius is about 0.4 of its atom's shortest bond.", "A label such as F1 counts that element's sites, in the structure's order.", "The values with spin–orbit coupling rest on a further run, with no atom moved and the spins started along c. All the others leave it out."], "caution": "Some of these results are doubtful; see the notes after them.", "values": {"magnetic_order": "ferromagnetic", "kind_of_order_is_decided_in_this_method": false, "net_moment_μB_per_formula_unit": 1.0, "magnetisation_T": 0.097, "site_moments_μB": {"Pt": 0.03, "Au": 0.56, "F1": 0.05, "F3": 0.09}, "with_spin_orbit": {"sizes_of_spin_moments_μB": {"Au": 0.52}, "net_spin_moment_μB_per_formula_unit": 0.93}, "without_it_on_the_same_k_points": {"sizes_of_spin_moments_μB": {"Au": 0.56}, "net_spin_moment_μB_per_formula_unit": 1.0}, "list_of_orders": [{"order": "parallel spins", "energy_meV_per_magnetic_atom": 0}, {"order": "spins opposed in none of the Au–Au pairs at 4.13 Å and half at 5.62 Å", "energy_meV_per_magnetic_atom": 1.0}, {"order": "spins opposed in half of the Au–Au pairs at 4.13 Å and half at 5.62 Å", "energy_meV_per_magnetic_atom": 1.1}, {"order": "spins opposed in half of the Au–Au pairs at 4.13 Å and none at 5.62 Å", "energy_meV_per_magnetic_atom": 1.8}, {"order": "spins opposed in all of the Au–Au pairs at 4.13 Å and all at 5.62 Å", "energy_meV_per_magnetic_atom": 2.4}]}, "structure": {"cell": {"a": 9.274, "b": 6.351, "c": 8.252, "beta": 96.72}, "sites": [["Pt", "4c", 0.25, 0.25, 0], ["Au", "4e", 0, 0.0134, 0.25], ["F", "8f", 0.0794, 0.305, 0.1082], ["F", "8f", 0.1473, 0.3067, 0.7867], ["F", "8f", 0.1635, 0.0279, 0.4555]], "relaxed_in": "r²SCAN", "starting_structure": "a calculated one from the Alexandria database"}, "ground_state": {"method": "r²SCAN", "program": "dft", "energy_above_hull_meV_per_atom": 75}, "notes_on_the_results": {"notes": ["A second start reached a lower form with another magnetic state, so the kind of order isn't decided.", "By their coarse meshes of k-points, the list's energies can be several meV off.", "Started from a learned potential's guess instead, DFT relaxes the crystal into another form, with space group Cccm and 14.77 Å³ per atom, which is 25 meV per atom lower. That form is antiferromagnetic, with moments of up to 0.54 μB within atomic spheres.", "The crystal lies 75 meV per atom above another structure of this formula, one built by analogy with a form of CuPtF₆, in space group P-1.", "The magnetic order is undecided, since the lowest states are too close to rank with confidence. One of them has opposed spins and no net moment, and the values are for another.", "This is the lowest state found from 11 collinear starts. The list's distances and energies, per Au, are from rougher runs with fewer k-points, on the structure relaxed from parallel spins. With the full k-points, and relaxed only where that promised a gain, the best other state lies 1.0 meV per Au higher. The gap depends on the order: in r²SCAN and on the same k-points, another state, with opposed spins and no net moment, has a gap that is 0.08 eV wider. In the rougher runs, an opposed order at +1.9 meV per Au has a gap in r²SCAN that is 0.13 eV wider than parallel spins'. The list leaves out further states, from +1.9 up.", "Without a U, the gap in r²SCAN of a compound with moments on an open d shell can be several times too narrow."]}}